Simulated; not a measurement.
{"formula": "Cu3AsSe2S2", "space_group": "Fmm2", "property": "optical response and colour of a metal", "method": {"name": "r²SCAN", "program": "dft", "known_error": "In our tests on 21 metals, its reflectance near 633 nm missed the measured one by 4 percentage points in the median, but by 19 to 28 in copper, TiN and AuAl₂, and in an earlier test by 38 in VN."}, "notes": ["The spectrum is that of independent particles, without local fields or spin–orbit coupling. The free electrons' damping isn't calculated, but taken as 0.1 eV. The transitions between bands are smeared by 0.1 eV, and their lifetimes, which would smooth peaks and dips, are left out.", "A reflectance is a flat surface's at normal incidence, and the colour is that of its mirror reflection in daylight. They and ε are means over polarisations. The film is free-standing and has that mean ε, and the sunlight is AM1.5G. The sphere is far smaller than the wavelength, and a value for a range is a mean over photon energy.", "r²SCAN puts the filled d bands of Cu too high, so any transitions from them begin too low, in a true metal by some tenths of an eV.", "The remaining notes are on the crystal's structure and ground state.", "r²SCAN puts Cu's and Ag's filled d levels too high, so such a compound's gap is typically 0.6 to 1.1 eV too narrow, and can close."], "caution": "Some of these results are doubtful; see the notes after them.", "values": {"unscreened_plasma_energy_of_free_electrons_eV": null, "polarisation_of_plasmon_and_onset": "none, as they are those of the mean ε", "lowest_plasmon_eV": null, "interband_onset_eV": null, "reflectance_percent": {"450 nm": 36, "550 nm": 32, "633 nm": 31, "650 nm": 31}, "permittivity_at_633_nm": {"ε1": 8.5, "ε2": 6.9}, "interband_ε2": {"0.5 eV": 25, "0.75 eV": 20, "1 eV": 11, "1.25 eV": 7.6, "1.5 eV": 5.8, "2 eV": 7.0, "3 eV": 9.1, "5 eV": 5.5}, "colour_CIELAB": {"L*": 63, "a*": 2, "b*": -5, "C*": 5}, "sunlight_absorbed_by_an_opaque_piece_percent": 66, "daylight_through_a_10_nm_film_percent": 47, "width_of_hyperbolic_range_eV": 0.0, "absorption_of_a_small_sphere_in_water_um2_per_um3": {"400 to 700 nm": 12, "700 to 1350 nm": 7.5}, "mean_interband_ε2_from_800_to_2500_nm": 14}, "structure": {"cell": {"a": 7.592, "b": 7.703, "c": 10.787}, "sites": [["Cu", "4a", 0, 0, 0], ["Cu", "8b", 0.25, 0.25, 0.2241], ["As", "4a", 0, 0, 0.4894], ["Se", "8c", 0, 0.245, 0.8598], ["S", "8d", 0.2529, 0, 0.1151]], "relaxed_in": "r²SCAN", "starting_structure": "a calculated one from the Open Quantum Materials Database"}, "ground_state": {"method": "r²SCAN", "program": "dft", "energy_above_hull_meV_per_atom": 28, "magnetic_order": "none"}, "notes_on_the_results": {"notes": ["In this method it is a semimetal, whose few free carriers depend on how the Fermi level is smeared. Their plasma energy comes out about 1.3 eV (1.4 along a, 1.2 along b and 1.2 along c), which is too rough to count as a value, and the plasmon gets none either.", "Up to 8 eV, the mean ε₂ of the transitions between bands has local peaks of 27 at 0.6 eV, 9.9 at 2.8 eV and 9.7 at 6.6 eV. It is already over 1 at 0.3 eV, the lowest energy that is looked at, so no onset is given.", "At 633 nm, depending on the polarisation, it reflects 28% along a, 31% along b and 35% along c, a contrast of 7 points.", "Between 0.5 and 5 eV, a small sphere of it in water absorbs with its most prominent peak at 1.23 eV, where its cross-section for each volume is 8.3 μm² per μm³ and ε is 4.1 + 9.4i for the polarisation that absorbs most. By 5 eV that cross-section has risen further, to 36. The sphere's plasmon needs ε₁ near −3.5 and a small ε₂.", "From 6.67 eV to 7.10 eV, ε₁ is negative for one polarisation and positive for another, and that is the widest of several such stretches. But to count as hyperbolic it has to be larger in size than ε₂ in both, and no such range is 0.05 eV wide. Within that stretch it comes nearest at 6.83 eV, where ε is 1.3 + 9.2i along a, 0.68 + 7.7i along b and −1.2 + 8.8i along c."]}, "run_times": {"this_property": ["r²SCAN single point with independent-particle optics (8 atoms, 400 k-points, 46 empty bands): 18 min on 4 vCPUs (AMD EPYC)."]}}